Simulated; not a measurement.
{"property": "adsorption energy", "adsorbate": "N2H4", "adsorbate_name": "hydrazine", "adsorbate_formula": "H4N2", "surface": "bare Ru(0001)", "series": ["Adsorption of N2H4 on the close-packed faces of bare metals, changing the metal", "Adsorption of N2H4 on the metals, nitrides and oxides that meet in selective deposition, changing the surface", "Adsorption of N2H4 on Ru(0001), changing how the surface is ended"], "definition": "The energy of the slab with one adsorbate, less those of the relaxed clean slab and the free adsorbate, so that a negative one means binding. It has no zero-point, thermal or spin–orbit term.", "method": "Plane-wave PAW DFT, with a dipole correction and Gaussian smearing of 0.2 eV, extrapolated to none. r²SCAN+rVV10 relaxed the slabs at a cutoff of 570 eV with a shifted 2×2 mesh, and their energies are single points with a shifted 3×3 mesh. rev-vdW-DF2, vdW-DF2 and RPBE each relaxed the lowest structure and its references again, with no search of its own (so a looser form may be lower in it) and with the slab scaled to its own lattice, at 510 eV (570 for vdW-DF2). The free adsorbate is in a box, at Γ with 0.01 eV of smearing. The DFT code's cutoffs are the middle of a smooth edge, and its single points have its search for lower electronic states. The slab's runs have no spin.", "slab": "The slab was cut from the bulk crystal, with 4 atomic layers. The lowest 2 are held at the bulk's places. Its cell has 64 Ru, and one adsorbate on one side, which is 0.99 per nm².", "search": "The learned potential PET-MAD with D3 and another learned potential proposed poses from 208 starts and 48 further moves. DFT took a few steps in 10 trials, and went on to relax 2. The search was for the whole molecule, and didn't look for its reactions, whose products may lie much lower. Starts were put in contact, so a barrier may lie between the gas and a structure here.", "known_errors": "Against 16 measured energies of NH₃ and small organic molecules on Cu, Ag, Au and Pt, r²SCAN+rVV10 failed our check. It missed them by 0.22 eV on average (31% of their mean), always binding too strongly, and changes between like cases by 0.22 eV (42%). The other methods' errors in the energies were 11% in rev-vdW-DF2, 34% in vdW-DF2 and 55% in RPBE (4 cases). Against the RPA on its own structures, on Cu, Ru, Mo and TiN, r²SCAN+rVV10 bound molecules more strongly by 0.42 eV on average (44%, in 38 cases), and atoms and radicals by 0.45 eV (12%, in 17). rev-vdW-DF2 did so by 21% and 13%. In 70 random cases, two searches that were at least as thorough as this one differed by over 0.05 eV in five (by up to 1.2 eV, or about 50%), and in a sixth only one of them found a minimum with the molecule whole. So a lower structure is missed in a few per cent or more. In 25 cases, 1.3 to 2 times the area moved the energy by 0.02 eV on average (1%), and 0.19 at most. On ten metallic faces two more held layers moved CO's and O's energies by 0.06 eV on average (2%), and by 0.13 at most.", "adsorption_energy_eV": {"r²SCAN+rVV10": -1.9, "rev-vdW-DF2": -1.74, "vdW-DF2": -1.16, "RPBE": -0.84}, "agreement": "The 4 functionals agree on the sign. They span 1.06 eV, or 56% of r²SCAN+rVV10's value.", "log10_of_the_desorption_rate_per_s": {"about": "Only an estimate, which takes the binding energy for the barrier. Its prefactor of 1e15 per second is assumed, and could be off by two or three powers of ten. Each 0.1 eV of error in the energy is about another, and r²SCAN+rVV10 mostly binds too strongly, so the true rate is probably higher, and may lie outside the range. A reaction may come first.", "150 °C": {"r²SCAN+rVV10": -8, "range_over_the_functionals": [-8, 5]}, "300 °C": {"r²SCAN+rVV10": -2, "range_over_the_functionals": [-2, 8]}}, "in_r²SCAN+rVV10": {"geometry": {"about": "A bond here is a distance within 0.4 Å of the sum of two covalent radii, or 0.3 Å with H.", "binding": "2 of its N are each bonded to 1 Ru of the surface.", "bonds_to_the_surface": {"adsorbate N (which had bonds to 2 H and 1 N) to surface Ru": {"ang": [2.19, 2.19], "bond_index_ICOBI": [0.32, 0.32]}}, "height_of_its_lowest_N_over_the_outermost_Ru_ang": 2.14, "its_most_changed_bonds_free_and_adsorbed_ang": {"N–N": [[1.434, 1.469]], "N–H": [[1.011, 1.019], [1.011, 1.019], [1.015, 1.019], [1.015, 1.019]]}, "largest_move_in_the_slab_but_for_H_ang": {"Ru": 0.07}, "shortest_distance_to_its_periodic_images_ang": 8.1}, "parts_of_the_energy_eV": {"straining_the_slab": 0.09, "straining_the_adsorbate": 0.36, "joining_the_two_in_those_shapes": -2.35}, "rVV10's_term_within_the_whole_eV": -0.34, "bader_charges_e": {"net_on_the_adsorbate's_atoms": 0.18, "at_its_closest_bonds_before_and_after": {"adsorbate N (which had bonds to 2 H and 1 N)": [-0.69, -0.73], "surface Ru": [-0.06, 0.09]}}, "dipole_of_the_free_adsorbate_debye": 1.91, "work_function_clean_and_covered_eV": [5.15, 3.75], "d_band_centre_of_the_clean_site_from_the_fermi_level_eV": {"Ru": -1.59}, "vibrations": {"about": "Harmonic and unscaled. The slab is fixed. Modes against the surface are rough, and those under 100 cm⁻¹ aren't listed.", "free_per_cm": [3555, 3549, 3451, 3439, 1686, 1671, 1332, 1302, 1119, 990, 799, 427], "adsorbed_per_cm": [3485, 3476, 3383, 3372, 1593, 1580, 1379, 1147, 1096, 1075, 881, 496, 472, 419, 326, 175, 120], "change_of_zero_point_energy_on_adsorption_eV": 0.08}, "other_relaxed_structures": [{"binding": "1 of its N is bonded to 1 Ru of the surface.", "closest_bonds": ["adsorbate N (which had bonds to 2 H and 1 N) to surface Ru, 2.17 Å"], "energy_from_the_same_zero_eV": -1.58}], "structure": {"about": "In Å, from the slab's nearest atom, with z along the outward normal.", "cell_ang": [[10.788, 0.0, 0.0], [-5.394, 9.343, 0.0], [0.0, 0.0, 23.0]], "adsorbate": ["N -0.96 1.82 2.11", "N -0.37 0.48 2.11", "H -1.77 1.85 2.73", "H -0.25 2.48 2.44", "H -1.08 -0.18 2.43", "H 0.43 0.44 2.73"], "nearest_atoms_of_the_slab": ["Ru 0.00 0.00 0.00", "Ru -1.34 2.30 0.00", "Ru -2.74 -0.05 -0.06", "Ru 1.41 2.35 -0.06", "Ru -1.35 -2.37 -0.04", "Ru 0.02 4.67 -0.04", "Ru 2.71 -0.01 -0.04", "Ru -4.05 2.32 -0.04", "Ru 1.37 -2.37 -0.04", "Ru -2.70 4.67 -0.04"]}}, "as_the_other_functionals_relaxed_it": {"rev-vdW-DF2": {"lattice_longer_by_percent": 0.5, "bond_from_its_N_to_Ru_ang": 2.19}, "vdW-DF2": {"lattice_longer_by_percent": 3.6, "bond_from_its_N_to_Ru_ang": 2.3}, "RPBE": {"lattice_longer_by_percent": 1.4, "bond_from_its_N_to_Ru_ang": 2.25}}, "orbital_levels_from_the_vacuum_eV": {"about": "An empty level within 1.2 eV of the vacuum is left out.", "r²SCAN+rVV10": {"free_adsorbate": {"highest_filled": -6.03}}}, "runs_below": "They are those on the slab with its adsorbate, and any that ran out of memory. The references' had like inputs, and are left out with their warnings. The first steps were stopped after six on purpose, which the DFT code can call a failure.", "run_times": ["relaxations with a learned potential, and not DFT (70 atoms): 22 s on one shared H100.", "search for poses with the learned potential PET-MAD-S 1.6.0 and D3 (70 atoms): 1,164 s on 16 vCPUs (AMD EPYC).", "r²SCAN+rVV10 first steps from several poses in the DFT code, 3 runs (70 atoms): 533 to 955 s each on 8 vCPUs (AMD EPYC).", "r²SCAN+rVV10 forces at displaced structures, for vibrations, in the DFT code (70 atoms): 2,735 s on 8 vCPUs (AMD EPYC).", "r²SCAN+rVV10 single point, 2 runs (70 atoms): 518 to 780 s each on 8 vCPUs (AMD EPYC).", "rev-vdW-DF2 relaxation (70 atoms): 140 s on 8 vCPUs (AMD EPYC).", "rev-vdW-DF2 single point (70 atoms): 84 s on 8 vCPUs (AMD EPYC).", "vdW-DF2 relaxation (70 atoms): 209 s on 8 vCPUs (AMD EPYC).", "vdW-DF2 single point (70 atoms): 131 s on 8 vCPUs (AMD EPYC).", "RPBE relaxation (70 atoms): 138 s on 8 vCPUs (AMD EPYC).", "RPBE single point (70 atoms): 100 s on 8 vCPUs (AMD EPYC)."]}